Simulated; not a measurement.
{"formula": "Ba2TiTaO6", "space_group": "Immm", "property": "orbital make-up of the electronic states", "method": {"name": "r²SCAN+U (U = 1.4 eV on Ti), with Löwdin's projections of the states", "program": "our DFT code", "known_error": "In our tests on eleven compounds of Cr to Ni, VASP's U, which acts on other orbitals than our DFT code's, gave the d states 1 to 9 points more of the valence edge, in one made the lowest empty state another band's, and moved the d states' centre up by up to 0.4 eV and the anion's p down by up to 0.6 in the five where those were compared, while another choice of orbitals often changes a share by 10 to 60% of itself."}, "notes": ["Our DFT code projects the states on free atoms' orbitals, made orthogonal by Löwdin's method, and our own script averages over energy, so counts and shares are approximate.", "A shell's centre is the mean energy of the middle 80% of its filled states, over all its element's atoms, and its marks are the means around their 10% and 90% points. Its count includes its share of the bonds, so a formally empty shell has one too.", "What a shell has below the lowest energy that is counted, as in the 2s bands of N, O and F, is left out, so its count can be short.", "Energies are from the valence-band top, and states are counted down to −12 eV, or −17 for Ba 5p. A shell may have gaps between its marks, so its centre is a mean and needn't be a level. Weight in a distant band can pull a mark far out, and the centre too.", "The U lowers the filled states of the shell that it acts on and raises the empty ones, so these figures depend on its size.", "The shares of the highest filled and the lowest empty state are means over any states that are degenerate with them. Those within 0.3 eV can differ, since a flatter band nearby can outweigh that state.", "The rest of the states lies in shells that aren't named, such as most elements' outer s, or in no orbital, as between the atoms. Most metals' empty p shells aren't projected on, so their neighbours' counts and shares take in part of that weight.", "The empty d shell of Ba is projected on for the shares, and not for the counts.", "The d shell of Ba is wide enough to take in part of the neighbours' states, so its weight in the filled states can be too high.", "These states are calculated without spin–orbit coupling, which would split Ba 5p and Ta 5d.", "The remaining notes are on the crystal's structure and ground state.", "r²SCAN+U can choose the wrong magnetic order, or give one to a crystal that really has none.", "A U can give moments to a compound with one d electron that really has none, as it does the metal SrVO₃, and VO₂, whose ions really pair.", "With a U, an order of the d orbitals can distort a crystal far more than it really does."], "caution": "The crystal's structure or ground state is in some doubt; see the notes after the results.", "values": {"filled_shells": {"Ba 5p": {"electrons_per_atom": 5.9, "centre_eV": -12.81, "lower_mark_eV": -13.1, "upper_mark_eV": -11.3}, "Ti 3d": {"electrons_per_atom": 2.1, "centre_eV": -3.36, "lower_mark_eV": -6.4, "upper_mark_eV": -0.1}, "Ta 5d": {"electrons_per_atom": 2.4, "centre_eV": -5.83, "lower_mark_eV": -6.7, "upper_mark_eV": -4.5}, "O 2p": {"electrons_per_atom": 5.0, "centre_eV": -4.48, "lower_mark_eV": -6.4, "upper_mark_eV": -3.1}}, "shares_within_0.3_eV_of_the_valence_band_top_percent": {"Ti 3d": 75, "O 2p": 16, "Ta 5d": 6, "Ba 5d": 2, "the rest": 1}, "shares_within_0.3_eV_of_the_conduction_band_bottom_percent": {"Ti 3d": 56, "Ta 5d": 34, "Ba 5d": 5, "O 2p": 4, "the rest": 1}, "shares_of_the_highest_filled_state_percent": {"Ti 3d": 77, "O 2p": 18, "Ba 5d": 4, "the rest": 1}, "shares_of_the_lowest_empty_state_percent": {"Ti 3d": 57, "Ta 5d": 35, "Ba 5d": 6, "O 2p": 1, "the rest": 1}}, "structure": {"cell": {"a": 5.701, "b": 5.788, "c": 8.22}, "sites": [["Ba", "4i", 0, 0, 0.2483], ["Ti", "2b", 0, 0.5, 0.5], ["Ta", "2d", 0.5, 0, 0.5], ["O", "4j", 0.5, 0, 0.2569], ["O", "8n", 0.2481, 0.255, 0]], "relaxed_in": "r²SCAN+U (U = 1.4 eV on Ti)", "starting_structure": "a calculated one from the Open Quantum Materials Database"}, "ground_state": {"method": "r²SCAN+U", "program": "our DFT code", "energy_above_hull_meV_per_atom": 0, "magnetic_order": "antiferromagnetic"}, "notes_on_the_results": {"notes": ["The highest energy at which Ba 5p holds most of the states is −12.50 eV, and the next band begins 5.20 eV above that.", "The remaining notes are on the crystal's structure and ground state.", "The crystal's relaxation began in space group Fm-3m with 10 atoms in the primitive cell, and didn't keep that symmetry.", "Against the structure on which the magnetic orders were first compared, the lowest one's relaxation strains the crystal by up to 1.1%.", "The electrons with a U may settle in several states, and this is the lowest that a search found in this cell."]}, "run_times": {"this_property": ["Our DFT code, r²SCAN+U single point with density of states, 2 runs (20 atoms, 100 k-points, 700-point k-mesh for the density of states, spin-polarised): 90 s to 1.7 min each on 16 vCPUs (AMD EPYC).", "Of these, the runs added for the analysis of the shells (methods run: r²SCAN+U) used 24 vCPU-minutes.", "Of these, the runs added for the analysis of the band edges (methods run: r²SCAN+U) used 27 vCPU-minutes.", "A calculation may also rest on runs that weren't added for it."]}}